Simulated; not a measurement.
{"formula": "MnAlSi", "space_group": "I4mm", "property": "second-order optical susceptibility", "method": {"name": "r²SCAN perturbation theory to third order, for the electrons at low frequency with the ions held", "program": "The DFT code, with our own scripts for the figures over directions", "known_error": "In our tests on CdTe, ZnGeP₂, GaAs and ZnO, whose gaps in r²SCAN are under 1.5 eV, the largest entries were 1.2, 1.2, 1.35 and 3.2 times those measured with infrared light (ZnO's by Zu et al., arXiv:2304.14532), and a smaller entry was far rougher."}, "notes": ["The response has local fields but no excitons, and keeps r²SCAN's own gap, which is about 0.9 eV on its k-mesh, though a mesh can miss the band edges.", "d is half of χ⁽²⁾, in Voigt's notation with x, y and z along a, b and c. Symmetry, and Kleinman's at low frequency, gives the entries that aren't listed, and all change sign in the inverted crystal.", "A powder's d is Kurtz and Perry's root mean square over orientations, which ignores phase matching. The largest d is a size, without its sign.", "The remaining notes are on the crystal's structure and ground state.", "In an intermetallic compound, boride, carbide or silicide of a transition metal, the gap in r²SCAN can be too wide as well as too narrow."], "values": {"powder_d_pm_per_V": 31.2, "largest_d_with_pump_and_harmonic_polarised_alike_pm_per_V": 76.6, "light_polarised_for_that_d": "along c", "d_pm_per_V": {"d33": 76.6, "d31": -7.09}, "refractive_indices_for_light_polarised": {"across c": 4.341, "along c": 4.407}, "miller_ratio_pm_per_V": 0.005}, "structure": {"cell": {"a": 2.998, "c": 7.924}, "sites": [["Mn", "2a", 0, 0, 0], ["Al", "2a", 0, 0, 0.3272], ["Si", "2a", 0, 0, 0.6419]], "relaxed_in": "r²SCAN", "starting_structure": "a calculated one from the Alexandria database"}, "ground_state": {"method": "r²SCAN", "program": "dft", "energy_above_hull_meV_per_atom": 29, "magnetic_order": "none"}, "notes_on_the_results": {"notes": ["Miller's ratio is the powder's d over the cube of the mean linear susceptibility. The run bounds its own numerical error at 0.12 pm/V in an entry of d.", "The remaining notes are on the crystal's structure and ground state.", "The crystal lies 29 meV per atom above another structure of this formula, one from our own calculations in space group P4/nmm."]}, "run_times": {"this_property": ["r²SCAN DFPT Raman tensors and χ⁽²⁾ with their ground state (3 atoms, 8×8×8 k-mesh, 2,304-point k-mesh for the field's response in a reduced basis): 2.2 min on 16 vCPUs (AMD EPYC)."]}}